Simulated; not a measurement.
{"material": "amorphous SiO₂/largely crystalline HfO₂ with an oxide layer of 50% Ba and 50% P", "family": "dipole layers between amorphous silica and largely crystalline hafnia", "design": {"dopant": "P", "codopant": "Ba", "share": 50}, "added_cations_1e14_per_cm2": {"Ba": 3.63, "P": 3.63}, "method": "Learned potentials made this structure. NEP89 quenched the two films, and PET-MAD relaxed them, and then, with every mass set to 25 u, melted the middle of the stack at 5000 K, held it at 3200 K for 4.5 ps, cooled it to 1400 K in 9 ps and then to 100 K, and relaxed it. r²SCAN at 500 eV (PAW, Γ point, dipole correction) then relaxed it for up to 12 steps, towards 0.12 eV/Å. Atoms tagged 0 stayed where the potentials put them, and those tagged 2 moved as one body. The undoped stacks' and crystalline oxides' values were calculated beforehand in the DFT code, with the same PAW files. A threshold shift is the vacuum step of a blank, which is the same stack with a layer of HfO₂, less this stack's. In trials with P alone, no chain of bonds joined the silica to the hafnia in 3 of 16 cells. The shift of such a cell is that of two separate faces with the oxide between them, and not of a bonded gate stack.", "check_against_measurements": "This method missed its check: for six elements, differences between mean shifts were 0.32 V off, where 0.25 was allowed and predicting no change gives 0.44. That supports a large change's direction, and not its size. The other quantities are unchecked. No measured shift was compared for Ba. No measured shift was compared for P.", "limits": "There is no silicon channel, gate metal or fixed charge, and the layer was put at the interface by hand. The potentials have no explicit long-range electrostatics. PET-MAD's energies favour large dipoles more than r²SCAN's do, so it probably exaggerates differences between layers. The slab's free faces can set its gap. The melt's height is fixed by an assumed volume for each oxide, which the added thickness mostly repeats.", "note": "This is one small glass. Its step scatters from glass to glass by 0.6 to 1.2 V, depending on the layer, so only the mean of many is a prediction. A state's shares are as the DFT code divides it among the atoms, and another division would give other shares.", "zero_of_the_shifts": "The blank only adds HfO₂ to HfO₂, which should shift nothing, yet its vacuum step lies 0.26 ± 0.05 V from that of the stack with no layer, for an unknown cause. So the zero of these shifts is unsure by about that much, and those from the blank were mostly more negative than the measured ones.", "threshold_shift_of_all_cells_V": {"mean": -0.84, "standard_error": 0.082, "cells": 128, "mean_from_the_stack_with_no_layer": -0.575}, "r2SCAN": {"vacuum_step_hafnia_less_silica_eV": -0.422, "slab_gap_eV": 3.825, "highest_filled_state_shares": {"O": 0.95, "Si": 0.0, "Hf": 0.01, "Ba": 0.02, "P": 0.02}, "lowest_empty_state_shares": {"O": 0.6, "Si": 0.38, "Hf": 0.0, "Ba": 0.01, "P": 0.0}, "threshold_shift_V": -1.258, "largest_force_left_eV_per_angstrom": 0.116, "dopants": {"Ba": {"effective_coordination_number": 5.39, "oxygen_bond_angstrom": 2.702, "share_of_its_oxygens_on_Si": 0.45, "share_of_its_oxygens_on_Hf": 0.3}, "P": {"effective_coordination_number": 3.92, "oxygen_bond_angstrom": 1.538, "share_of_its_oxygens_on_Si": 0.12, "share_of_its_oxygens_on_Hf": 0.5}}, "Si_O_Si_bridges": 45, "oxygens_on_one_Si": 6, "O_O_bonds": 0}, "structure_from_the_learned_potentials": {"cell_angstrom": [10.5, 10.5, 30.0], "elements": "O O Si O O Si O Si Si O O O Si O O O O O O O O O O Si O O O O O Si Si O Si Si O O O O Si O O O O Si Si O Si Si Si O O Si Si O Si O O O Si O O O Si O Si O O Si O O O Si O O Hf O O O Hf O Hf O O O O O O Hf O O Hf O O O O O Hf O Hf O Hf O Hf O Hf Hf O Hf Hf Hf O Hf O O Hf O O Hf O Hf O Hf O O O O O O O O Hf Hf O Hf O O O O Hf O Hf O O O Ba O O Ba O O O O O O Ba Ba P P O P O O O O P O", "tags": "1011100100000111101111000110011001011110001000101000001011010010000110101212212112111221121111211222112222122221212121221122122111121112222112121111111111111111111111", "positions_angstrom": [[5.415, 7.984, 10.759], [4.267, 9.809, 8.736], [1.456, 0.242, 11.827], [8.061, 5.724, 13.158], [4.341, 2.55, 12.471], [1.011, 0.326, 6.689], [6.202, 9.382, 6.816], [8.919, 10.262, 11.917], [4.406, 6.244, 7.158], [1.91, 1.123, 5.588], [3.037, 5.492, 7.548], [6.726, 3.792, 5.128], [10.164, 8.204, 6.576], [0.05, 6.752, 10.611], [5.985, 4.56, 12.08], [1.992, 9.768, 12.999], [8.656, 1.271, 11.411], [7.624, 4.59, 7.546], [8.74, 10.26, 13.491], [7.927, 9.079, 11.242], [2.264, 4.153, 12.022], [1.652, 1.708, 12.531], [8.337, 10.475, 7.806], [10.288, 6.881, 9.118], [7.386, 8.302, 8.855], [1.862, 4.2, 9.315], [1.571, 7.609, 14.502], [5.408, 3.419, 7.41], [9.9, 5.67, 8.112], [2.651, 8.525, 13.798], [3.837, 7.598, 11.033], [10.489, 1.35, 7.394], [3.357, 1.663, 6.114], [2.878, 4.559, 10.539], [8.288, 2.269, 6.475], [3.698, 3.45, 16.824], [3.41, 6.077, 10.686], [4.145, 3.614, 10.228], [7.046, 7.964, 10.422], [9.252, 4.658, 5.624], [2.946, 2.609, 7.395], [0.332, 9.541, 5.963], [2.339, 0.393, 10.458], [2.288, 4.052, 7.724], [7.985, 3.82, 6.156], [8.599, 2.178, 9.11], [7.905, 2.472, 10.582], [4.647, 9.438, 7.195], [2.742, 9.861, 9.283], [0.233, 6.815, 5.941], [1.908, 10.267, 7.913], [6.268, 4.406, 8.399], [8.918, 1.454, 7.713], [4.84, 5.424, 5.792], [2.797, 2.818, 12.859], [10.433, 8.205, 8.19], [3.637, 7.82, 12.662], [6.568, 3.738, 9.8], [7.622, 9.087, 7.47], [0.011, 10.122, 11.455], [4.16, 0.255, 6.342], [5.475, 5.844, 8.366], [7.514, 5.148, 11.785], [4.175, 7.852, 6.948], [10.364, 5.351, 6.58], [8.543, 8.26, 6.417], [1.026, 4.237, 6.723], [5.361, 3.254, 11.265], [2.754, 8.433, 10.113], [4.233, 2.712, 5.198], [6.411, 1.994, 11.252], [5.255, 3.833, 5.813], [0.416, 7.88, 21.112], [6.694, 0.705, 24.811], [9.534, 0.552, 19.497], [6.697, 4.204, 24.821], [1.443, 0.703, 24.812], [0.423, 9.589, 19.127], [2.739, 9.445, 24.443], [3.511, 9.314, 14.969], [6.652, 5.814, 20.661], [9.464, 2.452, 23.052], [5.386, 0.61, 21.147], [0.287, 0.659, 21.245], [2.786, 3.026, 14.486], [9.136, 7.704, 24.864], [6.742, 5.951, 22.86], [6.488, 2.45, 20.724], [8.485, 9.105, 19.79], [6.739, 9.454, 22.854], [3.948, 7.582, 18.423], [0.295, 5.862, 18.699], [3.038, 5.777, 18.072], [5.976, 7.673, 21.181], [6.743, 2.461, 22.858], [5.463, 4.199, 21.221], [9.602, 4.331, 19.418], [1.491, 5.949, 22.86], [2.741, 2.448, 24.446], [6.695, 7.706, 24.813], [9.868, 7.659, 19.428], [0.014, 2.378, 19.34], [7.99, 9.451, 24.438], [4.211, 9.447, 23.052], [0.077, 0.702, 23.338], [7.992, 2.45, 24.442], [2.639, 0.851, 20.214], [7.991, 5.951, 24.445], [2.74, 5.946, 24.447], [0.076, 7.701, 23.339], [3.884, 7.698, 24.87], [4.32, 0.419, 19.197], [3.889, 4.197, 24.872], [9.286, 2.106, 15.489], [5.325, 7.699, 23.342], [3.294, 8.836, 19.863], [4.214, 5.949, 23.059], [4.165, 4.186, 18.698], [1.443, 7.698, 24.815], [0.08, 4.202, 23.342], [7.75, 3.88, 20.147], [1.631, 9.531, 20.742], [9.136, 0.699, 24.863], [9.462, 9.453, 23.046], [8.524, 6.255, 20.0], [3.884, 0.693, 24.865], [1.494, 2.458, 22.858], [3.978, 10.492, 17.171], [0.136, 4.099, 21.182], [8.884, 1.022, 17.664], [6.764, 9.508, 20.703], [5.33, 4.201, 23.346], [2.262, 8.041, 17.454], [1.434, 2.537, 20.752], [4.885, 8.18, 16.713], [4.216, 2.451, 23.058], [1.489, 9.449, 22.856], [9.139, 4.2, 24.866], [5.325, 0.699, 23.34], [5.313, 5.906, 19.113], [1.32, 6.398, 17.0], [1.446, 4.201, 24.82], [7.866, 0.955, 20.554], [9.464, 5.951, 23.056], [6.918, 1.616, 14.117], [8.461, 3.858, 11.342], [9.058, 3.571, 17.605], [10.29, 10.069, 15.448], [2.783, 3.67, 19.901], [9.892, 7.873, 17.298], [5.815, 10.091, 15.384], [5.171, 2.302, 19.125], [4.444, 4.932, 14.919], [5.661, 9.461, 19.07], [6.263, 6.844, 14.636], [0.102, 5.77, 13.279], [8.542, 2.347, 16.805], [9.012, 7.007, 16.266], [10.072, 5.922, 15.893], [4.597, 9.583, 16.079], [2.021, 4.975, 15.703], [7.49, 6.412, 10.691], [7.052, 2.432, 16.592], [8.774, 7.908, 15.064], [3.308, 4.155, 15.499], [7.749, 6.454, 16.857]]}, "structure_after_r2SCAN": {"cell_angstrom": [10.5, 10.5, 30.0], "elements": "O O Si O O Si O Si Si O O O Si O O O O O O O O O O Si O O O O O Si Si O Si Si O O O O Si O O O O Si Si O Si Si Si O O Si Si O Si O O O Si O O O Si O Si O O Si O O O Si O O Hf O O O Hf O Hf O O O O O O Hf O O Hf O O O O O Hf O Hf O Hf O Hf O Hf Hf O Hf Hf Hf O Hf O O Hf O O Hf O Hf O Hf O O O O O O O O Hf Hf O Hf O O O O Hf O Hf O O O Ba O O Ba O O O O O O Ba Ba P P O P O O O O P O", "tags": "1011100100000111101111000110011001011110001000101000001011010010000110101212212112111221121111211222112222122221212121221122122111121112222112121111111111111111111111", "positions_angstrom": [[5.382, 7.917, 10.67], [4.267, 9.809, 8.736], [1.389, 0.115, 11.796], [8.072, 5.631, 13.1], [4.309, 2.432, 12.337], [1.011, 0.326, 6.689], [6.202, 9.382, 6.816], [8.879, 10.192, 11.875], [4.406, 6.244, 7.158], [1.91, 1.123, 5.588], [3.037, 5.492, 7.548], [6.726, 3.792, 5.128], [10.164, 8.204, 6.576], [0.053, 6.753, 10.608], [5.972, 4.459, 12.048], [1.777, 9.549, 12.951], [8.599, 1.199, 11.376], [7.624, 4.59, 7.546], [8.744, 10.241, 13.441], [7.879, 9.003, 11.247], [2.237, 4.015, 11.974], [1.641, 1.548, 12.539], [8.337, 10.475, 7.806], [10.288, 6.881, 9.118], [7.386, 8.302, 8.855], [1.826, 4.171, 9.299], [1.814, 7.497, 14.603], [5.408, 3.419, 7.41], [9.9, 5.67, 8.112], [2.704, 8.486, 13.746], [3.816, 7.53, 10.956], [10.489, 1.35, 7.394], [3.357, 1.663, 6.114], [2.856, 4.485, 10.52], [8.288, 2.269, 6.475], [3.729, 3.386, 16.723], [3.366, 6.002, 10.687], [4.131, 3.581, 10.143], [7.015, 7.903, 10.401], [9.252, 4.658, 5.624], [2.946, 2.609, 7.395], [0.332, 9.541, 5.963], [2.345, 0.266, 10.482], [2.288, 4.052, 7.724], [7.985, 3.82, 6.156], [8.599, 2.178, 9.11], [7.887, 2.416, 10.558], [4.647, 9.438, 7.195], [2.737, 9.798, 9.259], [0.233, 6.815, 5.941], [1.908, 10.267, 7.913], [6.268, 4.406, 8.399], [8.918, 1.454, 7.713], [4.84, 5.424, 5.792], [2.787, 2.679, 12.801], [10.433, 8.205, 8.19], [3.618, 7.806, 12.56], [6.556, 3.733, 9.784], [7.622, 9.087, 7.47], [-0.054, 10.067, 11.327], [4.16, 0.255, 6.342], [5.475, 5.844, 8.366], [7.49, 5.073, 11.744], [4.175, 7.852, 6.948], [10.364, 5.351, 6.58], [8.543, 8.26, 6.417], [1.026, 4.237, 6.723], [5.336, 3.189, 11.182], [2.74, 8.32, 9.983], [4.233, 2.712, 5.198], [6.369, 1.917, 11.117], [5.255, 3.833, 5.813], [0.482, 7.938, 20.743], [6.778, 0.73, 24.447], [9.626, 0.614, 19.143], [6.782, 4.229, 24.457], [1.527, 0.728, 24.448], [0.514, 9.668, 18.762], [2.823, 9.47, 24.078], [3.603, 9.458, 14.708], [6.809, 5.844, 20.325], [9.548, 2.477, 22.688], [5.491, 0.633, 20.789], [0.35, 0.702, 20.887], [2.837, 2.852, 14.422], [9.22, 7.729, 24.5], [6.826, 5.976, 22.495], [6.621, 2.49, 20.37], [8.559, 9.148, 19.361], [6.823, 9.479, 22.49], [4.145, 7.678, 18.228], [0.442, 5.947, 18.37], [3.24, 5.846, 17.766], [6.088, 7.698, 20.825], [6.828, 2.486, 22.493], [5.555, 4.236, 20.83], [9.736, 4.426, 19.075], [1.575, 5.974, 22.495], [2.825, 2.473, 24.081], [6.779, 7.731, 24.449], [9.979, 7.713, 19.043], [0.128, 2.43, 18.972], [8.075, 9.476, 24.074], [4.295, 9.472, 22.688], [0.161, 0.727, 22.974], [8.076, 2.475, 24.078], [2.701, 0.908, 19.848], [8.076, 5.976, 24.08], [2.824, 5.971, 24.083], [0.16, 7.726, 22.974], [3.968, 7.723, 24.505], [4.412, 0.481, 18.921], [3.973, 4.222, 24.507], [9.351, 2.226, 15.157], [5.409, 7.724, 22.978], [3.432, 8.893, 19.682], [4.298, 5.974, 22.695], [4.291, 4.259, 18.518], [1.527, 7.723, 24.45], [0.164, 4.227, 22.978], [7.871, 3.92, 19.788], [1.705, 9.576, 20.388], [9.22, 0.724, 24.499], [9.547, 9.478, 22.682], [8.68, 6.296, 19.698], [3.968, 0.718, 24.501], [1.578, 2.483, 22.494], [4.092, 10.562, 16.904], [0.215, 4.126, 20.84], [8.934, 1.15, 17.328], [6.867, 9.522, 20.334], [5.414, 4.226, 22.982], [2.45, 8.138, 17.322], [1.516, 2.578, 20.402], [4.971, 8.23, 16.407], [4.3, 2.476, 22.694], [1.574, 9.474, 22.491], [9.223, 4.225, 24.501], [5.409, 0.724, 22.975], [5.502, 5.974, 18.782], [1.575, 6.506, 16.67], [1.531, 4.226, 24.456], [7.962, 0.972, 20.212], [9.548, 5.976, 22.691], [6.944, 1.685, 13.921], [8.444, 3.787, 11.316], [9.212, 3.695, 17.256], [10.35, 10.199, 15.307], [2.887, 3.77, 19.694], [10.168, 7.984, 16.915], [5.927, 10.166, 15.145], [5.278, 2.339, 18.818], [4.598, 4.674, 14.739], [5.715, 9.444, 18.732], [6.375, 6.616, 14.708], [0.123, 5.753, 13.165], [8.64, 2.492, 16.484], [9.254, 7.046, 15.996], [10.243, 5.891, 15.7], [4.708, 9.652, 15.822], [2.175, 4.934, 15.453], [7.455, 6.346, 10.654], [7.151, 2.645, 16.302], [8.978, 7.815, 14.723], [3.402, 4.025, 15.361], [8.021, 6.62, 16.744]]}, "run_times": ["melt and quench of 2 cells with the learned potential PET-MAD, 64 runs (166 atoms): 2,567 to 7,205 s each on 4 vCPUs (AMD EPYC, Intel Xeon).", "r²SCAN relaxation, 128 runs (166 atoms): 124 to 1,775 s each on 16 vCPUs (AMD EPYC, Intel Xeon).", "HSE06 single point, 4 runs (166 atoms): 391 to 830 s each on 16 vCPUs (AMD EPYC)."]}